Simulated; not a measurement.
{"formula": "TiFeCuGa", "space_group": "F-43m", "property": "magnetocrystalline anisotropy and orbital moments", "method": {"name": "r²SCAN with spin–orbit coupling, in the projected form, by second variation, summed by tetrahedra", "program": "dft", "known_error": "On 20 ferromagnetic metals in our tests, given their measured structures and orders, it had the measured easy direction for 16 and the anisotropy constant within a factor of two for 10, but another order can reverse its sign. r²SCAN has no unique form for spins that can tilt. On 60 random magnets with small cells, in the DFT code but with smearing, older PAW data and coarser k-meshes, the spin–orbit part in its multicollinear form, which we trust less, differed from the projected form's by a median of 21%, and had the other sign for 6. In the projected form, second variation came within 10% of self-consistent runs for 56 of the 58 of those that had both."}, "notes": ["The anisotropy is for 0 K, and includes the dipolar energy. We haven't tested the orbital moments against measurements.", "The remaining notes are on the crystal's structure and ground state.", "r²SCAN puts the magnetic metals Cr, Fe and Co too low in energy beside many of their compounds, so one that has been made can seem unstable, most of all where that element is among its competing phases.", "r²SCAN can give a metal moments that are too large, or that the real one lacks, and can choose the wrong order."], "caution": "The crystal's structure or ground state is in some doubt; see the notes after the results.", "values": {"anisotropy_constant_MJ_per_m3": -0.21, "anisotropy_energy_meV_per_magnetic_atom": -0.067, "easy_plane_at_right_angles_to": "c", "direction_is_clear_of_the_k_point_error": true, "orbital_moments_μB": {"spins along c": {"Fe": 0.033, "Cu": 0.003}, "spins along a": {"Fe": 0.036, "Cu": 0.001}}}, "structure": {"cell": {"a": 5.944}, "sites": [["Ti", "4a", 0, 0, 0], ["Fe", "4c", 0.25, 0.25, 0.25], ["Cu", "4d", 0.75, 0.75, 0.75], ["Ga", "4b", 0.5, 0.5, 0.5]], "relaxed_in": "r²SCAN", "starting_structure": "a calculated one from the Open Quantum Materials Database"}, "ground_state": {"method": "r²SCAN", "program": "dft", "energy_above_hull_meV_per_atom": 64, "magnetic_order": "antiferromagnetic"}, "notes_on_the_results": {"notes": ["In the calculated order, spins are opposed in 2/3 of the Fe–Fe pairs at 4.20 Å and in none at 5.94 Å. The real crystal's pattern can be another.", "Spin–orbit coupling is added to the collinear state by second variation. In r²SCAN the spin moments within atomic spheres are Fe ±2.01 μB.", "The spins lie in the plane at right angles to c. Along c they cost 0.067 meV per magnetic atom more, so K = −0.206 MJ/m³, to within about 0.005 from the k-points and how they are summed. The order has less symmetry than the crystal, and this is for the domain whose spins are reversed by the shortest step along [011] and kept by that along [110].", "In meV per magnetic atom, the energy along a less that along c is made of −0.054 from spin–orbit coupling in second variation with smearing, −0.003 from removing the smearing and −0.011 from the dipolar fields between the atoms (without a sample's shape). Half the change in each element's spin–orbit energy is Ti +0.007, Fe −0.058, Cu −0.002, Ga +0.000. That splits what two elements cause together equally between them, and would add up to the first part if second order were exact.", "Orbital moments are means over a site's atoms, projected on orthogonalised (Löwdin) atomic orbitals, in second variation, and positive where parallel to the atom's spin.", "The dipolar part is summed over the spin density of the run without spin–orbit coupling. It leaves out each atom's field on itself, taking an atom to be all the points that lie nearest to it.", "In its projected form, r²SCAN sees the spin density only along the direction that is being tested, so a tilt of the spins away from that direction has no exchange field.", "The finest k-mesh has 4,536 points. The directions' energies are summed on it by tetrahedra, which have no smearing but converge more slowly with the k-mesh. The density, the spin and orbital moments and the elements' shares have a Gaussian smearing of 0.1 eV. The PAW data and the cutoff, of 561 eV, are the defaults of the DFT code.", "The remaining notes are on the crystal's structure and ground state.", "In its magnetic order, a distortion strains the crystal by up to 0.3%, which is averaged out in the structure that is given."]}, "run_times": {"this_property": ["r²SCAN single point (8 atoms, 567 k-points, spin-polarised): 40 s on 4 vCPUs (Intel Xeon).", "NumPy and SciPy, dipolar sum over the spin density: 4 s on 4 vCPUs (Intel Xeon).", "r²SCAN single point with force-theorem magnetic anisotropy, continued from the converged state (8 atoms, 567 k-points, 4,536-point k-mesh for the non-self-consistent bands, spin-polarised): 6.7 min on 4 vCPUs (Intel Xeon).", "Together these used 30 vCPU-minutes."]}}